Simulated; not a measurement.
{"formula": "P4O6", "space_group": "P2_1/m", "property": "relaxed structure and formation energy", "method": {"name": "r²SCAN+rVV10", "program": "dft", "known_error": "On crystals of molecules or chains in our tests, it missed measured formation enthalpies by 0.07 eV per atom and volumes by 3% on average. Its competing phases and elements may have used any of our builds. Put on one zero, their energies agreed within 0.13 meV per atom in nine of ten, but about one magnetic run in fifty ended in another state."}, "notes": ["The hull is built from a list of measured and predicted phases of these elements, in the same method. Most of those were relaxed by a learned potential and then loosely by DFT, which in a few left the potential's cell as it was.", "The cohesive energy is relative to free atoms, and not to free molecules.", "A label such as P1 counts that element's sites, in the structure's order.", "The formation energy is relative to black P (measured enthalpies usually start from red P or else from white P, which lies higher) and O₂ molecules.", "A real form can lie above another if it is made at high pressure or temperature. DFT can also misrank two forms, as r²SCAN puts rutile above anatase, and hcp Co above bcc.", "In a crystal of molecules, the gap in r²SCAN+rVV10 was typically 35 to 45% narrower than by G₀W₀ in our tests."], "caution": "Some of these results are doubtful; see the notes after them.", "values": {"formation_energy_eV_per_atom": -1.626, "energy_above_hull_meV_per_atom": 191, "cohesive_energy_eV_per_atom": 4.75, "band_gap_eV": 3.88, "gap_is_direct": false, "least_direct_gap_eV": 3.94, "density_g_per_cm3": 2.46, "volume_Å3_per_atom": 14.87, "magnetic_order": "none", "dimensions_of_bonding": 0, "is_polar": false, "nearest_neighbours_Å": {"P–O": 1.64}, "neighbours": {"P1, P2 and P3": "3 O at 1.64 to 1.66 Å", "O1, O2, O3 and O4": "2 P at 1.64 to 1.66 Å (126 to 128° apart)"}, "lowest_mixture_of_other_formulas": [{"formula": "P2O5", "space_group": "Pnma", "share_of_atoms": 0.84, "formation_energy_eV_per_atom": -2.163, "structure_is_from": "the Materials Project"}, {"formula": "P", "share_of_atoms": 0.16}], "energy_above_that_mixture_meV_per_atom": 191}, "measured": ["Measured at an unlisted temperature: a = 6.430 Å, b = 7.887 Å, c = 6.812 Å and β = 106.01° (Angewandte Chemie (German Edition) 93, 1023, 1981; COD 1537463). The relaxed volume is 10.4% smaller. In the measured cell, the relaxed fractional coordinates put every atom within 0.16 Å of its measured place.", "Measured: cohesive energy 4393.7 kJ/mol (enthalpy of atomisation at 298 K).", "Measured: cohesive energy 4393.7 kJ/mol, or 4.5538 eV per atom (enthalpy of atomisation at 298 K).", "Measured: density 2130 kg/m³ (298 K).", "Measured: density 2.135 g/cm³ (294 K, dilatometry).", "Measured: density 2.135 g/cm³ (monoclinic).", "Measured: formation enthalpy -1600 kJ/mol (bomb combustion calorimetry).", "Measured: formation enthalpy -1640.1 kJ/mol, or -1.6998 eV/atom (derived using P4O10 formation enthalpy of -2983.1 kJ/mol).", "Measured: formation enthalpy -1640.1 kJ/mol, or -1.6998 eV/atom (298 K).", "Measured: volume 16.60 Å³/atom (diffraction)."], "structure": {"cell": {"a": 6.221, "b": 7.692, "c": 6.603, "beta": 109.76}, "sites": [["P", "2e", 0.1613, 0.25, 0.3684], ["P", "2e", 0.7595, 0.25, 0.5141], ["P", "4f", 0.2568, 0.5586, 0.8789], ["O", "2e", 0.0383, 0.25, 0.5537], ["O", "2e", 0.6697, 0.25, 0.0091], ["O", "4f", 0.0241, 0.0858, 0.2193], ["O", "4f", 0.3179, 0.5856, 0.6568]], "relaxed_in": "r²SCAN+rVV10", "before_relaxation": {"source": "a measured one from the Crystallography Open Database", "space_group": "P2_1/m", "cell": {"a": 6.43, "b": 7.887, "c": 6.812, "beta": 106.01}, "sites": [["P", "2e", 0.1476, 0.25, 0.3585], ["P", "2e", 0.7587, 0.25, 0.5108], ["P", "4f", 0.2435, 0.5628, 0.8645], ["O", "2e", 0.0225, 0.25, 0.5403], ["O", "2e", 0.6884, 0.25, 0.0292], ["O", "4f", 0.0212, 0.0897, 0.2197], ["O", "4f", 0.3077, 0.5895, 0.6499]]}}, "notes_on_the_results": {"notes": ["DFT reaches this structure both by itself and after a learned potential has taken the relaxation's first steps. No distortion of lower symmetry was looked for, except any that an order of spins or orbitals brings, so the crystal may be unstable against one.", "In a separate calculation of its elastic constants at 0 K, a strain lowered the structure's energy, so it came out mechanically unstable. These values are for it undistorted.", "Its volume ends 10% smaller than in the measured structure from which it began. The calculation leaves out thermal and zero-point expansion.", "Through its 3 O, each P shares corners with 3 P (P–O–P 126 to 128°).", "The strongest bonds, judged by their lengths, form separate P₄O₆ groups, and the shortest contact between those is P–P at 3.04 Å.", "Another structure of this formula, one built by analogy in space group P2_1, whose strongest bonds, judged by their lengths, form layers, lies 26 meV per atom below the crystal. That structure has a formation energy of −1.652 eV per atom and 14.0 Å³ per atom, and is listed with 20 atoms in its primitive cell. On its own mesh of k-points, that structure's gap is 3.3 eV in r²SCAN+rVV10.", "No moments survive from a start with parallel spins.", "The band gap is indirect, from the zone-boundary point k = (0.5, 0, 0) to the zone-boundary point k = (0, 0, 0.5). The least direct gap lies at the zone-boundary point k = (0, 0, 0.5). Here k is in the reciprocal axes of the conventional cell."]}, "run_times": {"relaxation_and_ground_state": ["r²SCAN+rVV10 single point, 2 runs (20 atoms, 36 k-points, spin-polarised): 9 to 29 s each on 4 vCPUs (Intel Xeon).", "r²SCAN+rVV10 relaxation, 4 runs (20 atoms): from 10 s (3×3×3 k-mesh, 7 steps) to 21 s (36 k-points, 9 steps) on 4 vCPUs (Intel Xeon), summing to 62 s.", "r²SCAN+rVV10 single point with band energies, 2 runs (20 atoms, 36 k-points): 6 s (bands at 22 k-points) and 10 s (bands at 99 k-points) on 16 vCPUs (AMD EPYC).", "r²SCAN+rVV10 single point with band energies (20 atoms, 36 k-points, bands at 43 k-points): 33 s on 4 vCPUs (AMD EPYC 7R43).", "Together these used 13 vCPU-minutes."]}}